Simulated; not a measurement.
{"formula": "RbTlPuCl6", "space_group": "P-31c", "property": "effective masses", "method": {"name": "r²SCAN+rVV10 without spin–orbit coupling or phonons, as the bare bands' conductivity masses, averaged over each edge's carriers at 300 K", "program": "The DFT code and BoltzTraP2 26.3.1"}, "notes": ["A carrier's mass is the harmonic mean over directions.", "The distance to the next band is the least at one k-point, among the states within 0.1 eV of the edge.", "The masses are averaged over magnetic domains.", "A density-of-states mass is that of one band with both spins which would hold as many carriers.", "The moments are held in their order, which a real crystal may have lost at 300 K. Another order, even of nearly the same energy, can halve or double a heavy mass.", "Values are capped at 50 mₑ. A heavier mass is only rough, and the interpolation's noise can make it far too light.", "In reality an actinide's 5f bands are much changed by spin–orbit coupling and by correlation, which are left out, so the figures for any edge that is made of them are only a rough guide.", "Coordinates of k are in the reciprocal axes of the conventional cell.", "The remaining notes are on the crystal's structure and ground state.", "A partly filled 5f shell has several states in r²SCAN, and a calculation can end in one that is up to 0.1 eV per atom above the lowest, with another gap and another ranking of the magnetic orders.", "r²SCAN puts the filled 5f levels of plutonium too high and the empty ones too low, so the real gap may be much wider than r²SCAN's, as it was by 1.5 to 2 eV in our tests of three dioxides.", "With spin–orbit coupling a gap in r²SCAN+rVV10 is usually too narrow, so it needn't be nearer the real one than the gap without.", "r²SCAN+rVV10 can choose the wrong magnetic order, or give one to a crystal that really has none."], "caution": "Some of these results are doubtful; see the notes after them.", "structure": {"cell": {"a": 7.923, "c": 11.109}, "sites": [["Rb", "2c", "1/3", "2/3", 0.25], ["Tl", "2b", 0, 0, 0], ["Pu", "2d", "2/3", "1/3", 0.25], ["Cl", "12i", 0.0639, 0.3903, 0.6197]], "relaxed_in": "r²SCAN+rVV10", "starting_structure": "a calculated one from the Alexandria database"}, "values": {"electron_mass_mₑ": "over 50", "electron_masses_by_direction_mₑ": {"in the ab plane": "over 50", "along c": 46}, "electron_density_of_states_mass_mₑ": 13, "effective_density_of_conduction_states_at_300_K_per_cm3": 1.2e+21, "conduction_bottom_at": "M", "distance_to_the_next_conduction_band_of_its_spin_eV": 0.0, "distance_to_the_conduction_bottom_of_the_other_spin_eV": 1.05, "hole_mass_mₑ": 7.5, "hole_masses_by_direction_mₑ": {"in the ab plane": 7.2, "along c": 8.2}, "hole_density_of_states_mass_mₑ": 6.5, "effective_density_of_valence_states_at_300_K_per_cm3": 4.2e+20, "valence_top_at": "near k = (0.26, 0.15, 0.04)", "distance_to_the_next_valence_band_of_its_spin_eV": 0.0, "distance_to_the_valence_top_of_the_other_spin_eV": 0.18}, "ground_state": {"method": "r²SCAN+rVV10", "program": "dft", "energy_above_hull_meV_per_atom": 48, "magnetic_order": "ferromagnetic", "kind_of_order_is_decided_in_this_method": false}, "notes_on_the_results": {"notes": ["The conduction band comes within 0.02 eV of its bottom at a point near k = (0.26, 0.15, 0.04) too.", "Electrons, whose edge lies at M: 62 mₑ in the ab plane and 45.8 along c, with a harmonic mean of 56. Their band comes within 0.02 eV of that edge at a point near k = (0.26, 0.15, 0.04), where the gap counts as direct. Their density-of-states mass, that of one band with both spins which would hold as many carriers as all their valleys do, is 12.9 mₑ. At the edge's own wavevector, the next band of its spin lies 0.06 eV higher. Among the states within 0.1 eV of the edge, that vertical distance falls to zero. The other spin's edge lies about 1.05 eV higher.", "HSE06 puts the valence top at Γ, so the holes' masses may differ from these.", "The gap of these bands, 1.12 eV, is well under HSE06's, 2.20, so their edges may be other states than the real ones, or have other shapes.", "The remaining notes are on the crystal's structure and ground state.", "The ground state's moments on plutonium are the spins alone, without the orbital moments that spin–orbit coupling brings. The real moments on plutonium, and their order, may be quite different, or they may vanish.", "The magnetic order is undecided, since the lowest states are too close to rank with confidence.", "The gap depends on the order: in r²SCAN+rVV10 and on the same k-points, another state, with opposed spins and no net moment, has a gap that is 0.10 eV wider.", "A distortion to a lower symmetry strains the crystal by up to 1.2% and shifts atoms by up to 0.03 Å, which is averaged out in the structure that is given."], "on_the_method": {"known_error": "We have no test on magnets or on bands as narrow as its electrons' and holes', whose masses depend strongly on the functional, and whose real carriers often hop as small polarons."}}, "run_times": {"this_property": ["r²SCAN+rVV10 single point with band energies, 7 runs (18 atoms, 60 k-points, spin-polarised): from 1.7 min (bands at 1 k-point) to 6.2 min (bands at 190 k-points) on 16 vCPUs (Intel Xeon), summing to 29 min.", "BoltzTraP2, band interpolation and Boltzmann transport (18 atoms, 15 bands, 523 irreducible k-points): 19 s on 4 vCPUs (AMD EPYC).", "Together these used 7.6 vCPU-hours."]}}